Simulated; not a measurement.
{"formula": "Ni2RuZnN", "space_group": "P4/mmm", "property": "plasma frequency and Fermi velocity", "method": {"name": "r²SCAN", "program": "The DFT code and BoltzTraP2 26.3.1", "known_error": "In our tests on 28 metals, its plasma frequencies missed the measured ones by 13% in the median and were mostly too high, most of all in the magnets Fe and FeSn, at 1.7 and 2.6 times the measured."}, "notes": ["BoltzTraP2 interpolated the bands from 322 irreducible k-points. The sums over the Fermi surface are at 300 K, without spin–orbit coupling. The plasma frequency is Drude's, unscreened. All electrons are taken to have one mean free path λ, which isn't calculated. Correlations that make electrons heavier are left out.", "These are the figures of the magnetic order that is given, and can change much with that order."], "caution": "The crystal's structure or ground state is in some doubt; see the notes after the results.", "structure": {"cell": {"a": 3.772, "c": 3.91}, "sites": [["Ni", "2e", 0, 0.5, 0.5], ["Ru", "1a", 0, 0, 0], ["Zn", "1c", 0.5, 0.5, 0], ["N", "1b", 0, 0, 0.5]], "relaxed_in": "r²SCAN", "starting_structure": "a calculated one from the Alexandria database"}, "values": {"plasma_frequency_eV": 3.99, "rms_fermi_velocity_1e5_m_per_s": 3.69, "resistivity_times_mean_free_path_1e-16_ohm_m2": 12.6, "lowest_plasma_frequency_eV": 2.48, "highest_plasma_frequency_eV": 5.96, "resistivity_times_mean_free_path_along_best_axis_1e-16_ohm_m2": 5.6, "resistivity_times_mean_free_path_along_worst_axis_1e-16_ohm_m2": 33.5, "spin_polarisation_of_current_percent": 18}, "ground_state": {"method": "r²SCAN", "program": "dft", "energy_above_hull_meV_per_atom": 60, "magnetic_order": "ferromagnetic", "kind_of_order_is_decided_in_this_method": false}, "notes_on_the_results": {"notes": ["The plasma frequency is 2.48 eV in the ab plane and 5.96 along c, with a root mean square of 3.99.", "The resistivity times λ is 33.5 × 10⁻¹⁶ Ω m² in the ab plane and 5.60 along c, with a harmonic mean of 12.6.", "The mean plasma frequency is 3.06 eV for the majority spin and 2.56 eV for the minority spin, which add in squares. In these sums the two spins have 0.24 and 0.26 states per eV and atom, with root-mean-square velocities of 4.12 and 3.25 × 10⁵ m/s. With one relaxation time, the current's spin polarisation is 18%, in favour of the majority spin.", "The remaining notes are on the crystal's structure and ground state.", "The magnetic order is undecided, since the lowest states are too close to rank with confidence. DFT often gives a metal weak moments that the real one lacks, so this one's may not be real."]}, "run_times": {"this_property": ["r²SCAN single point with band energies (5 atoms, 1,458 k-points, bands at 135 k-points, spin-polarised): 32 s on 4 vCPUs (Intel Xeon).", "r²SCAN single point with band energies, 2 runs (5 atoms, 1,458 k-points, spin-polarised): 10 s (bands at 322 k-points) and 19 s (bands at 320 k-points) on 16 vCPUs (Intel Xeon).", "BoltzTraP2, band interpolation and Boltzmann transport, 2 runs (5 atoms, 8 bands): 5 s (135 irreducible k-points) and 5 s (322 irreducible k-points) on 4 vCPUs (AMD EPYC).", "Together these used 11 vCPU-minutes."]}}